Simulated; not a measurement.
{"formula": "Nd2O2Te", "space_group": "I4/mmm", "property": "lattice thermal conductivity", "of": {"temperature_K": 300}, "method": {"name": "the phonons' Boltzmann equation with three-phonon, four-phonon and isotope scattering, and wave-like tunnelling between branches, on forces from r²SCAN", "program": "Our DFT code, phono3py 4.13 and FourPhonon 1.3, with our own scripts for the force constants", "known_error": "In our test of r²SCAN near 300 K on 44 crystals that are bonded in three dimensions, it lay typically 13% above single crystals' measured values and 50% above polycrystals', and one in ten was off by a factor of 2."}, "notes": ["The conductivity is a mean over directions, for the perfect lattice as it is at 0 K, whether or not that survives to this temperature.", "The force constants were fitted to the forces in 102 randomly displaced supercells, with Born charges found by perturbation theory in our DFT code with r²SCAN.", "The strongest bonds set the cubic forces' share, which says little of a loosely held atom.", "The carriers' medians are weighted by the heat that each mode carries, and that of the free path needn't be the product of the other two. These medians follow whichever modes still carry the heat, so more scattering can raise them.", "The carriers' speed along a direction is only its part that way, and the figures that name no direction are of the mean.", "Branches are counted from the lowest at each wavevector.", "The phonons' mesh has 2,890 wavevectors, and a listed mode's share of the heat is that of all its equivalent wavevectors together. The modes nearest Γ also stand for the longer waves that the mesh misses, so their shares, and those of the lowest frequencies, depend on the mesh.", "Tunnelling between branches is in the conductivity, and is left out of the shares of the heat and of the medians.", "The grains' walls are taken to scatter every phonon. The values by axis within one grain include tunnelling.", "The 4f levels of Nd, which scatter phonons and hold heat in a real crystal, are left out.", "Wavevectors q are in the reciprocal axes of the conventional cell.", "Our tests of these vibrations against measurement had no crystal with a partly filled 4f shell in the core.", "The values leave out spin–orbit coupling.", "The remaining notes are on the crystal's structure and ground state.", "Nd is calculated as trivalent, with its 4f electrons held in the core, so their moment and levels are left out. Its PAW file is pslibrary's, regenerated with an added f projector that was set by agreement with VASP.", "The gap in r²SCAN is typically 20 to 30% too narrow, by our tests.", "With spin–orbit coupling a gap in r²SCAN is usually too narrow, so it needn't be nearer the real one than the gap without.", "The ground state's values with spin–orbit coupling are our DFT code's without it, plus the changes that VASP finds in r²SCAN, since our DFT code can't add it with our PAW files that hold 4f electrons in the core."], "caution": "The crystal's structure or ground state is in some doubt; see the notes after the results.", "structure": {"cell": {"a": 4.061, "c": 12.943}, "sites": [["Nd", "4e", 0, 0, 0.34], ["O", "4d", 0, 0.5, 0.25], ["Te", "2a", 0, 0, 0]], "relaxed_in": "r²SCAN", "starting_structure": "a measured one from the Crystallography Open Database"}, "values": {"conductivity_W_per_m_K": 7.1, "conductivity_by_axis_W_per_m_K": {"a": 9.0, "b": 9.0, "c": 3.1}, "isotopically_pure_conductivity_W_per_m_K": 7.2, "conductivity_in_100_nm_grains_W_per_m_K": 5.4, "conductivity_by_axis_within_one_100_nm_grain_W_per_m_K": {"a": 7.0, "b": 7.0, "c": 2.0}, "frequency_below_which_heat_is_carried_in_100_nm_grains_cm-1": {"50%": 84, "90%": 394}, "percent_of_heat_by_the_lowest_three_branches_in_100_nm_grains": 47, "lattice_thermal_diffusivity_mm2_per_s": 4.2, "isochoric_heat_capacity_MJ_per_m3_K": 1.69, "heat_carriers": {"median_free_path_nm": 15, "median_speed_km_per_s": 2.3, "median_lifetime_ps": 8.2, "percent_of_heat_capacity_that_carries_half_the_heat": 7.1}, "heat_carriers_along_the_best_direction": {"median_speed_km_per_s": 1.8, "median_lifetime_ps": 7.4, "percent_of_heat_capacity_that_carries_half_the_heat": 5.4}, "heat_carriers_along_the_worst_direction": {"median_speed_km_per_s": 1.8, "median_lifetime_ps": 16, "percent_of_heat_capacity_that_carries_half_the_heat": 0.45}, "frequency_below_which_heat_is_carried_cm-1": {"50%": 74, "90%": 381}, "percent_of_heat_by_frequency_cm-1": {"0 to 50": 30, "50 to 100": 38, "100 to 150": 10, "150 to 200": 4, "200 to 250": 0, "250 to 300": 0, "300 to 350": 2, "350 to 400": 9, "400 to 450": 4, "over 450": 3}, "percent_of_heat_by_branch": {"1": 11, "2": 27, "3": 19, "4": 7, "5": 4, "6": 4, "7 to 15": 27}, "modes_that_carry_the_most_heat": [{"branch": 3, "at": "q = (1/17, 0, 0)", "equivalent_wavevectors": 4, "frequency_cm-1": 23, "speed_km_per_s": 4.8, "lifetime_ps": 110, "percent_of_heat": 3.7}, {"branch": 2, "at": "q = (1/17, 0, 1/5)", "equivalent_wavevectors": 8, "frequency_cm-1": 19, "speed_km_per_s": 2.7, "lifetime_ps": 140, "percent_of_heat": 2.6}, {"branch": 2, "at": "q = (1/17, 1/17, 0)", "equivalent_wavevectors": 4, "frequency_cm-1": 21, "speed_km_per_s": 3.0, "lifetime_ps": 190, "percent_of_heat": 2.1}, {"branch": 3, "at": "q = (0, 0, 1/5)", "equivalent_wavevectors": 2, "frequency_cm-1": 21, "speed_km_per_s": 4.1, "lifetime_ps": 90, "percent_of_heat": 1.2}, {"branch": 2, "at": "q = (1/17, 0, 0)", "equivalent_wavevectors": 4, "frequency_cm-1": 13, "speed_km_per_s": 2.6, "lifetime_ps": 110, "percent_of_heat": 1.1}, {"branch": 3, "at": "q = (2/17, 0, 0)", "equivalent_wavevectors": 4, "frequency_cm-1": 46, "speed_km_per_s": 4.5, "lifetime_ps": 50, "percent_of_heat": 1.1}, {"branch": 3, "at": "q = (1/17, 1/17, 0)", "equivalent_wavevectors": 4, "frequency_cm-1": 31, "speed_km_per_s": 4.3, "lifetime_ps": 39, "percent_of_heat": 0.9}, {"branch": 3, "at": "q = (2/17, 1/17, 0)", "equivalent_wavevectors": 8, "frequency_cm-1": 48, "speed_km_per_s": 3.9, "lifetime_ps": 24, "percent_of_heat": 0.7}], "heat_capacity_weighted_anharmonic_linewidth_percent_of_frequency": 1.3, "cubic_forces_at_classical_thermal_displacements_percent_of_harmonic": 15, "four_phonon_percent_of_heat_carrying_phonons_scattering": 14, "tunnelling_percent_of_conductivity": 2}, "ground_state": {"method": "r²SCAN", "program": "our DFT code", "energy_above_hull_meV_per_atom": 0, "magnetic_order_without_4f_moments": "none"}, "notes_on_the_results": {"notes": ["The conductivity would be 21% higher without four-phonon scattering, and 5% lower in the relaxation-time approximation.", "Our own correction for the longest sound waves, which phono3py's mesh samples poorly, gives 6% of the conductivity.", "By the fitted force constants, the lowest optical mode at Γ is 69 cm⁻¹, moving the atoms mostly perpendicular to c, with 71% of its kinetic energy on Te and 27% on Nd; and the lowest mode of the waves that double the cell, at the zone-boundary point q = (0, 0, 1), is 34 cm⁻¹, moving the atoms mostly perpendicular to c, with 91% of its kinetic energy on Nd. Under 40 cm⁻¹ the fit can be off by tens of cm⁻¹, and can hide a weak instability. A mode can be low because its atoms are heavy, so these shares needn't show which atom is held most loosely.", "A separate calculation of its harmonic spectrum, by frozen waves, found no imaginary mode at its own wavevectors.", "The remaining notes are on the crystal's structure and ground state.", "The ground state's band edges weren't searched for again with spin–orbit coupling, so its gap with that may be too wide."]}, "run_times": {"this_property": ["Drawing of randomly displaced supercells: 1 s on 4 vCPUs (Intel Xeon).", "Our DFT code, r²SCAN single point, 102 runs: from 14 s (20 atoms, 12 k-points) to 49 s (30 atoms, 12 k-points) on 4 vCPUs, summing to 41 min.", "Our DFT code, r²SCAN single point, 4 runs (30 atoms): from 18 s (3×3×3 k-mesh) to 26 s (36 k-points) on 16 vCPUs, summing to 87 s.", "Our DFT code, r²SCAN DFPT permittivity and Born charges with their ground state (5 atoms, 147 k-points, 256-point k-mesh for the field's response in a reduced basis, 1,872-point k-mesh for the sum of the electric susceptibility): 2.6 min on 4 vCPUs (AMD EPYC).", "phono3py and FourPhonon, phonon Boltzmann transport with three-phonon scattering and randomly sampled four-phonon processes, after a fit of force constants to given forces (5 atoms, 2,890 three-phonon q-points): 2.4 min on 16 vCPUs (AMD EPYC).", "Together these used 3.9 vCPU-hours."]}}